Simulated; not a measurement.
{"material": "amorphous La₅₉Lu₃₁Hf₁₀ oxide", "family": "amorphous high-κ oxides", "design": {"base": "La", "second": "Lu", "second_percent": 31, "third": "Hf", "third_percent": 10, "fourth": null, "fourth_percent": 0, "nitrogen": 0}, "nominal_atomic_percent": {"Hf": 3.92, "La": 23.14, "Lu": 12.16, "O": 60.78}, "method": "One cell of this glass, which learned potentials quenched from the melt and DFT then relaxed. One cell's values scatter about the glass's. Springs kept the hot anions from pairing. So fast a quench leaves more disorder than a real glass has, and the composition may really crystallise or unmix. VASP then calculated the cells in r²SCAN+rVV10 at one k-point, without spin. A cell counts as relaxed if no force is over 0.15 eV/Å. A learned potential proposes how the ions follow a strain or a field, and directions in which it slides are pinned. That can leave one cell's modulus a fifth too high. The moduli are Voigt's averages, an upper bound. Neighbours are counted within 1.32 times the cation's usual distance to its three nearest anions, and their means are over the cations. The mean bond length averages each kind of bond's median. The formation energy is from the elements' crystals and molecules, whose runs had their own cutoff and k-meshes, with no correction. The electrons' responses are plain r²SCAN's. The spectrum is of independent electrons on a finer mesh, with the empty bands raised by HSE06's shift. Tauc's line is fitted where α is 30,000 to 200,000 per cm, and no gap is given where it ends well below the cells' lowest transitions. The index is at 633 nm, from ε∞ in a finite field, with that spectrum's dispersion.", "check_against_measurements": {"summary": "Against measurements on dense films and bulk glasses of oxides and oxynitrides, this method's mean error, and its root-mean-square error in a change, were: density 1% low and 5% (45 cases); Young's modulus 18% low and 21% (29 cases); index 1% high and 3% (34 cases); dielectric constant κ 3% low and 37% (76 cases); Tauc gap 13% low and 23% (31 cases, and 1 with no value). Over amorphous materials of all sorts, they were 1% high and 2% for 50 bond lengths, and 1% high and 13% for 53 coordination numbers. No formation energy or thermal conductivity was compared.", "properties": {"density": {"bar": "met", "least_change_taken_as_resolved": "12%"}, "Young's modulus": {"bar": "missed, with an error in a change of 21% (23% among films), against a bar of 11% and 64% for predicting no change", "least_change_taken_as_resolved": "26%"}, "refractive index": {"bar": "missed, with an error in a change of 4.1% among films, against a bar of 3.5% and 19% for predicting no change", "least_change_taken_as_resolved": "7%"}, "dielectric constant κ": {"bar": "missed, with an error in a change of 37% (45% among films), against a bar of 15% and 90% for predicting no change", "least_change_taken_as_resolved": "57%"}, "Tauc gap": {"bar": "missed, with an error in a change of 23%, against a bar of 9% and 39% for predicting no change", "least_change_taken_as_resolved": "26%"}, "mean bond length": {"bar": "missed, with an error in a change of 2.7% among films, against a bar of 2% and 22% for predicting no change", "least_change_taken_as_resolved": "4%"}, "mean coordination number": {"bar": "missed, with an error in a change of 13% (15% among films), against a bar of 10% and 69% for predicting no change", "least_change_taken_as_resolved": "17%"}}}, "known_limit": "In the comparison with measurements, five of nine films with much La or Zr had a calculated κ of 1.6 to 1.8 times the measured one, though two of LaLuO₃ had a third too little. So a rise in κ that comes from adding either may not be real.", "atoms_in_the_cell": {"Hf": 4, "La": 24, "Lu": 12, "O": 62}, "density_g_per_cm3": 7.368, "youngs_modulus_gpa": 93.771, "mean_coordination": 6.25, "mean_bond_length_angstrom": 2.36, "formation_energy_ev_per_atom": -3.709, "static_dielectric_constant": 24.625, "refractive_index": 2.06, "tauc_gap_ev": 4.944, "bulk_modulus_gpa": 80.844, "shear_modulus_gpa": 35.881, "electronic_dielectric_constant": 4.115, "hse06_gap_between_levels_at_gamma_ev": 4.625, "failures": [], "structure_from_the_learned_potential": {"cubic_cell_side_angstrom": 11.721, "positions_angstrom": {"Hf": [[8.48, 6.951, 10.289], [10.174, 2.741, 1.675], [1.455, 3.111, 2.873], [4.619, 8.208, 3.721]], "La": [[4.859, 11.006, 6.075], [10.482, 2.91, 5.109], [5.026, 3.079, 5.424], [4.331, 0.899, 9.315], [1.597, 0.155, 5.069], [7.544, 0.97, 3.431], [0.67, 6.226, 9.004], [7.322, 8.279, 5.935], [4.849, 4.474, 10.047], [3.937, 8.629, 9.484], [2.289, 3.072, 7.345], [2.568, 5.906, 0.776], [8.018, 0.858, 7.283], [3.907, 10.421, 0.868], [7.198, 9.927, 9.254], [8.75, 9.285, 1.315], [1.022, 11.034, 8.64], [1.058, 3.04, 10.916], [8.342, 3.523, 10.655], [7.751, 5.059, 3.191], [8.853, 5.377, 7.299], [4.614, 2.763, 1.717], [5.916, 7.006, 0.817], [0.47, 8.907, 11.412]], "Lu": [[10.91, 2.257, 8.356], [0.419, 11.671, 1.94], [9.969, 10.52, 4.908], [10.516, 6.128, 1.137], [6.771, 0.618, 11.605], [10.884, 6.696, 4.794], [4.751, 6.503, 7.137], [9.874, 0.47, 11.007], [1.275, 8.701, 3.253], [10.348, 8.737, 7.484], [2.162, 8.69, 6.355], [2.569, 5.718, 4.615]], "O": [[5.96, 11.602, 8.01], [5.333, 10.888, 10.696], [10.62, 0.22, 9.001], [2.862, 9.794, 4.479], [4.925, 6.517, 9.203], [0.786, 4.369, 4.487], [9.539, 5.361, 9.573], [2.524, 7.43, 8.038], [3.271, 3.858, 3.592], [9.665, 8.359, 5.316], [2.401, 3.331, 1.076], [3.437, 1.403, 5.82], [8.608, 1.634, 0.805], [4.758, 4.959, 0.719], [3.659, 7.832, 11.648], [0.211, 9.989, 6.5], [0.468, 3.961, 8.471], [11.463, 1.89, 3.217], [2.331, 10.254, 10.448], [0.046, 10.554, 3.724], [7.922, 1.284, 9.771], [8.632, 10.212, 7.035], [2.529, 4.81, 10.253], [9.333, 0.809, 5.3], [8.994, 2.895, 3.309], [8.511, 7.797, 8.458], [10.435, 2.681, 10.384], [2.906, 7.193, 2.88], [11.329, 7.374, 2.679], [1.952, 1.554, 9.259], [10.88, 6.644, 7.086], [5.316, 2.207, 11.091], [9.376, 5.174, 4.939], [7.097, 8.311, 10.988], [5.207, 9.018, 1.943], [1.698, 9.935, 1.541], [3.567, 4.849, 6.318], [3.839, 7.457, 5.483], [5.88, 9.486, 4.682], [5.733, 0.554, 1.763], [10.786, 10.535, 0.559], [5.67, 8.753, 7.579], [2.163, 1.129, 2.862], [9.891, 7.737, 11.468], [11.705, 8.758, 9.141], [1.146, 7.361, 5.033], [11.469, 1.46, 0.606], [8.221, 10.774, 11.304], [8.381, 6.897, 1.865], [6.718, 5.971, 6.461], [8.69, 10.606, 3.236], [2.98, 10.467, 7.419], [0.532, 6.478, 11.476], [4.584, 2.909, 8.179], [9.162, 4.389, 1.018], [6.193, 3.217, 3.406], [6.404, 1.125, 5.499], [7.114, 5.538, 10.817], [11.721, 4.176, 1.695], [0.44, 1.656, 6.602], [9.248, 3.019, 7.325], [5.871, 6.713, 3.413]]}}, "structure_relaxed_by_dft": {"cubic_cell_side_angstrom": 11.718, "positions_angstrom": {"Hf": [[8.47, 6.932, 10.297], [10.141, 2.734, 1.678], [1.431, 3.13, 2.856], [4.62, 8.241, 3.727]], "La": [[4.899, 10.991, 6.081], [10.469, 2.916, 5.101], [5.061, 3.093, 5.48], [4.318, 0.874, 9.306], [1.63, 0.19, 5.072], [7.527, 0.966, 3.431], [0.697, 6.221, 8.994], [7.326, 8.215, 5.888], [4.828, 4.464, 10.081], [3.956, 8.646, 9.524], [2.3, 3.101, 7.395], [2.551, 5.913, 0.801], [8.031, 0.841, 7.298], [3.889, 10.479, 0.894], [7.203, 9.885, 9.229], [8.76, 9.281, 1.288], [1.017, 11.032, 8.643], [1.013, 3.082, 10.915], [8.339, 3.512, 10.637], [7.714, 5.059, 3.218], [8.882, 5.381, 7.312], [4.57, 2.751, 1.746], [5.914, 7.009, 0.835], [0.498, 8.888, 11.416]], "Lu": [[10.906, 2.245, 8.328], [0.422, 11.675, 1.942], [9.967, 10.514, 4.899], [10.504, 6.114, 1.125], [6.751, 0.612, 11.603], [10.917, 6.648, 4.771], [4.751, 6.504, 7.173], [9.874, 0.456, 10.993], [1.285, 8.71, 3.271], [10.356, 8.733, 7.478], [2.194, 8.704, 6.376], [2.579, 5.727, 4.609]], "O": [[5.968, 11.575, 8.024], [5.315, 10.859, 10.691], [10.58, 0.192, 8.959], [2.926, 9.786, 4.469], [4.942, 6.535, 9.261], [0.721, 4.449, 4.441], [9.551, 5.357, 9.588], [2.563, 7.437, 8.048], [3.23, 3.866, 3.586], [9.664, 8.335, 5.281], [2.375, 3.352, 1.061], [3.453, 1.431, 5.835], [8.597, 1.617, 0.812], [4.743, 4.962, 0.751], [3.584, 7.825, 11.653], [0.237, 9.988, 6.502], [0.42, 3.984, 8.42], [11.476, 1.889, 3.23], [2.337, 10.291, 10.464], [0.071, 10.562, 3.741], [7.901, 1.297, 9.765], [8.627, 10.19, 7.012], [2.513, 4.791, 10.173], [9.341, 0.811, 5.305], [8.977, 2.891, 3.309], [8.516, 7.771, 8.463], [10.427, 2.659, 10.366], [2.922, 7.183, 2.882], [11.356, 7.37, 2.65], [1.915, 1.573, 9.284], [10.895, 6.643, 7.065], [5.272, 2.192, 11.108], [9.355, 5.166, 4.937], [7.094, 8.29, 10.992], [5.172, 9.021, 1.935], [1.707, 9.939, 1.546], [3.545, 4.848, 6.336], [3.864, 7.456, 5.485], [5.921, 9.491, 4.673], [5.705, 0.555, 1.778], [10.802, 10.527, 0.547], [5.676, 8.722, 7.547], [2.196, 1.149, 2.791], [9.895, 7.732, 11.454], [0.016, 8.763, 9.139], [1.16, 7.382, 5.054], [11.453, 1.472, 0.609], [8.216, 10.752, 11.271], [8.355, 6.874, 1.827], [6.71, 5.89, 6.478], [8.71, 10.629, 3.193], [2.995, 10.515, 7.43], [0.528, 6.439, 11.444], [4.617, 2.907, 8.197], [9.141, 4.367, 1.003], [6.173, 3.222, 3.418], [6.411, 1.139, 5.517], [7.106, 5.512, 10.802], [11.69, 4.173, 1.682], [0.469, 1.671, 6.569], [9.216, 3.019, 7.317], [5.908, 6.756, 3.459]]}}, "run_times": ["melt and quench on the learned potential PET-MAD-S 1.6 (with VASP's single points, to correct its pressure), 6 runs (97 to 102 atoms): 6,726 to 17,999 s each on 4 vCPUs (AMD EPYC, Intel Xeon).", "r²SCAN+rVV10 relaxation in VASP, 6 runs (97 to 102 atoms): 2,692 to 8,545 s each on 16 vCPUs (AMD EPYC, Intel Xeon).", "r²SCAN response to a field in VASP, 3 runs (102 atoms): 5,298 to 7,174 s each on 16 vCPUs (AMD EPYC, Intel Xeon).", "r²SCAN response to a field in VASP (again, by damped steps, as the Born charges had missed their sum rule) (102 atoms): 8,637 s on 16 vCPUs (AMD EPYC).", "r²SCAN+rVV10 force constants in VASP, 3 runs (102 atoms): 1,873 to 5,562 s each on 16 vCPUs (AMD EPYC, Intel Xeon).", "r²SCAN+rVV10 elastic constants in VASP, 5 runs (102 atoms): 3,642 to 8,451 s each on 16 vCPUs (AMD EPYC, Intel Xeon).", "HSE06 levels in VASP, 3 runs (102 atoms): 869 to 1,122 s each on 16 vCPUs (AMD EPYC, Intel Xeon).", "r²SCAN optical spectrum in VASP, 3 runs (102 atoms): 2,520 to 3,374 s each on 16 vCPUs (AMD EPYC, Intel Xeon)."]}